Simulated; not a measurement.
{"formula": "V5W4Fe", "space_group": "P4/mmm", "property": "magnetic moments under pressure", "method": {"name": "r²SCAN, from cells of slightly less and more volume with the shape and atoms relaxed, at 0 K", "program": "dft", "known_error": "In our tests of r²SCAN on three strongly magnetic metals, the net moment's fall with pressure was within 12% of the measured one in two of them, but three times too small in YFe₂, and in 29 crystals whose d ln m/d ln V was 1 or more, another meta-GGA found no magnetic order in half, and typically differed by a factor of two in the rest."}, "notes": ["The values leave out spin–orbit coupling.", "The remaining notes are on the crystal's structure and ground state.", "r²SCAN puts the magnetic metals Cr, Fe and Co too low in energy beside many of their compounds, so one that has been made can seem unstable, most of all where that element is among its competing phases.", "r²SCAN can give a metal moments that are too large, or that the real one lacks, and can choose the wrong order."], "caution": "The crystal's structure or ground state is in some doubt; see the notes after the results.", "structure": {"cell": {"a": 3.048, "c": 15.18}, "sites": [["V", "1a", 0, 0, 0], ["V", "2g", 0, 0, 0.2037], ["V", "2g", 0, 0, 0.4052], ["W", "2h", 0.5, 0.5, 0.1015], ["W", "2h", 0.5, 0.5, 0.3047], ["Fe", "1d", 0.5, 0.5, 0.5]], "relaxed_in": "r²SCAN", "starting_structure": "a calculated one from the Alexandria database"}, "values": {"log_moment_slope_with_log_volume": 3.19, "hydrostatic_bulk_modulus_GPa": 226}, "ground_state": {"method": "r²SCAN", "program": "dft", "energy_above_hull_meV_per_atom": 21, "magnetic_order": "ferrimagnetic", "kind_of_order_is_decided_in_this_method": false}, "notes_on_the_results": {"notes": ["With 2% less and more volume (steps of 0.02 in ln V), and the shape and atoms relaxed, in the same magnetic order, the pressure changes by +4.72 and −4.33 GPa, which is a bulk modulus of 226 GPa. Each 1% of volume changes a by 0.33% and c by 0.34%.", "The integral of the spin density's size, which is 0.54 μB per atom, changes by −6.42% when squeezed and by +6.33% when stretched, so d ln m/d ln V is 3.19. The net moment changes by +0.023 and −0.022 μB per formula unit.", "The remaining notes are on the crystal's structure and ground state.", "The magnetic order is undecided, since the lowest states are too close to rank with confidence."]}, "run_times": {"this_property": ["r²SCAN relaxation in a fixed cell, 5 runs (10 atoms, 676 k-points, spin-polarised): from 18 s (3 steps) to 54 s (4 steps) on 16 vCPUs, summing to 3.0 min."]}}